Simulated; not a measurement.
{"what": "The least recoil energy that knocks F off a surface, as in sputtering and in the ion step of plasma atomic layer etching", "surface": "TiN(111), with a full layer of F in the places of the next N", "kick": "It's given to the F atom, along the outward normal.", "series": "Other records change the material, its ending, the modifier, its coverage, the kicked atoms or the angle.", "method": "Born–Oppenheimer molecular dynamics in plane-wave PAW DFT, with r²SCAN in VASP, a cutoff of 400 eV and no dipole correction. It has a shifted 2×2 mesh, Gaussian smearing of 0.2 eV, whose free energy it follows, and the PAW files F, N, O and Ti_pv.", "search": "The kicked atoms are given one common velocity, and the rest start still, at 0 K. Velocity Verlet moves them on VASP's forces, with no thermostat and a time step that keeps each move under about 0.1 Å. As bonds stretch, the electrons are solved again from spin-polarised starts, and a lower state is taken. A trial near the threshold then goes back to about where that state became the lower. The energy that it still gains is added to the outward motion of the kicked atoms and their ligands. A trial ends once the leading atom has turned back, or has come clear, with whatever it carries, by 2.5 Å more than the covalent radii's sum and at least 4 Å, or by 0.8 Å less once it's over the whole slab and pulled by under 0.2 eV/Å. One that does neither in 1.6 ps or 700 steps, or that nears the slab's next image, counts as not leaving. One that is clear counts as leaving if it has energy to spare. That is its kinetic energy along the normal, less the binding that remains and the numerical drift of the total energy, of which a hot molecule, or one with atoms that weren't kicked, is charged only its rise's share. The binding comes from the slab and the fragment calculated apart, each neutral and as it stands. Kicks are tried until one that takes it off and one that doesn't lie within 6%. That assumes that a stronger kick never does less, which can fail where the atom runs into others or can take them with it. Where that seemed likely, a weaker kick was tried too.", "limits": "This is one site and one direction, and counts only the first flight. What leaves is taken to be neutral, and the electrons stay in their lowest state that was found. Their total spin is free to change, which a real flight may be too quick for, and would then cost more. There are no vibrations, which would spread the threshold, and no spin–orbit coupling, which would lower it for a heavy open-shell atom. It isn't the ion energy at which sputtering begins, since an ion passes on only part of its energy, and that has to be turned outwards.", "check_against_measurements": "Three thresholds in r²SCAN were checked against electron-beam damage. A threshold's largest part is the energy to free an atom, which was checked by 24 elements' cohesive energies, without zero-point or spin–orbit terms. In r²SCAN those are a mean of 0.36 eV (6%) off, and the differences between elements 0.51 eV (25%), of which 94% have the right sign. The three thresholds meet the marks that were set beforehand, and those differences miss theirs, of 20%. Neither check has a surface of this sort, so it's unchecked.", "slab": "Ti₄₈F₁₂N₃₆O₁₂, over 93 Å². The slab was cut from the bulk crystal, with 7 atomic layers, of which 4 are Ti. The lowest 3 are held at the bulk's places. A held layer of O covers its back. The full, ordered layer is an idealised ending. Its lattice is r²SCAN+rVV10's, from our DFT code. Its free atoms were relaxed in r²SCAN in VASP, to a largest force of 0.03 eV/Å.", "threshold_in_r²SCAN": {"eV": 6.92, "between_eV": [6.906, 7.286], "found": "where the spare energy vanishes, by interpolation", "the_F_leaves_just_above_it_as": "F", "ratio_to_the_frozen_removal_energy": 1.08}, "the_kicked_atoms": {"about": "In r²SCAN, before the kick. Bonds are judged by distance, up to 1.25 times the covalent radii's sum, but none is counted between a compound's cations, and only one for an H on a non-metal. Bader's charges scatter by about 0.1 e between like atoms.", "kicked_mass_Da": 19.0, "depth_of_the_F_under_the_highest_atom_Å": 0.02, "bonds_to_the_rest_Å": {"F–Ti": [2.13, 2.13, 2.13]}, "Bader_charges_e": {"the_kicked_F": -0.78, "mean_of_the_atoms_that_hold_it": {"Ti": 1.74}}}, "frozen_removal_energy": {"about": "The energy to take the kicked atoms far away with every atom frozen, theirs and the slab's, as single points on the r²SCAN structure. The slab and the free atoms are each neutral, and each the lowest that a few starting spins led to. The other methods start from r²SCAN's electronic states, and only rVV10 has long-range dispersion. Nothing relaxes, so it's more than a desorption energy.", "eV": {"r²SCAN": 6.42, "r²SCAN+rVV10": 6.52, "PBEsol": 6.65, "RPBE": 5.9}, "the_methods": "agree that it costs energy", "spread_eV": 0.75, "spread_%_of_r²SCAN's": 11.7, "moments_in_r²SCAN_μB": {"free F": 1, "the slab that is left": 0.0}}, "trials_in_r²SCAN": [{"kick_eV": 6.906, "outcome": "F comes clear, but would fall back", "after_fs": 69, "steps_calculated": 38, "highest_rise_Å": 3.37, "kinetic_energy_along_the_normal_eV": 0.92, "binding_that_remains_eV": 0.88, "spare_eV": -0.01, "gained_by_changes_of_spin_state_eV": 0.03, "drift_of_the_total_energy_%_of_the_kick": 0.7}, {"kick_eV": 7.286, "outcome": "F leaves", "after_fs": 61, "steps_calculated": 37, "highest_rise_Å": 3.29, "kinetic_energy_along_the_normal_eV": 1.33, "binding_that_remains_eV": 0.93, "spare_eV": 0.38, "gained_by_changes_of_spin_state_eV": 0.03, "drift_of_the_total_energy_%_of_the_kick": 0.4}, {"kick_eV": 9.295, "outcome": "F leaves", "after_fs": 45, "steps_calculated": 47, "highest_rise_Å": 3.31, "kinetic_energy_along_the_normal_eV": 3.43, "binding_that_remains_eV": 0.97, "spare_eV": 2.44, "gained_by_changes_of_spin_state_eV": 0.01, "drift_of_the_total_energy_%_of_the_kick": 0.2}], "the_slowest_flight_that_left": {"about": "In r²SCAN, after the kick of 7.286 eV. The rise, the kinetic energy and the pull are along the normal, for the centre of mass of the kicked atoms with any ligands that hung on them, less any that have broken away. Their moment is that within the PAW spheres, which hold only part of it.", "columns": ["fs", "rise_Å", "kinetic_energy_eV", "the_cell's_potential_energy_eV", "pull_back_eV_per_Å", "moment_μB"], "rows": [[6.41, 0.54, 6.28, 1.0, 2.98, 0.0], [13.59, 1.07, 4.64, 2.57, 2.91, 0.0], [20.55, 1.51, 3.46, 3.65, 2.33, 0.0], [30.39, 2.05, 2.39, 4.64, 1.64, 0.0], [42.17, 2.58, 1.74, 5.31, 0.92, 0.34], [53.34, 3.02, 1.43, 5.63, 0.54, 0.42]], "hardest_pull_eV_per_Å": 3.14, "at_a_rise_of_Å": 0.8, "as_F_comes_clear": {"angle_from_the_normal_deg": 1, "kinetic_energy_of_its_sideways_motion_eV": 0.0, "kinetic_energy_of_the_slab_eV": 0.18, "largest_move_of_an_atom_of_the_slab_Å": 0.25}}, "least_energy_of_a_particle_that_could_give_the_kick": {"about": "By the kinematics of one elastic head-on collision, from the r²SCAN threshold. They hold only for one direct hit from behind the atom, as by an electron that has crossed a thin foil, and aren't thresholds for a plasma's ions.", "an_ion_eV": {"He": 12.0, "Ne": 6.92, "Ar": 7.92, "Kr": 11.5, "Xe": 15.7}, "an_electron_keV": 56.7}, "tests_of_the_method": {"The frozen removal energy in r²SCAN on a shifted 3×3 mesh": {"eV": 6.45, "difference_eV": 0.02, "difference_%": 0.3}}, "structure": {"about": "In Å, with atoms counted from 0.", "cell": [[10.347, 0.0, 0.0], [-5.174, 8.961, 0.0], [0.0, 0.0, 23.4]], "symbols": ["Ti", "Ti", "Ti", "Ti", "Ti", "Ti", "Ti", "Ti", "Ti", "Ti", "Ti", "Ti", "N", "N", "N", "N", "N", "N", "N", "N", "N", "N", "N", "N", "Ti", "Ti", "Ti", "Ti", "Ti", "Ti", "Ti", "Ti", "Ti", "Ti", "Ti", "Ti", "N", "N", "N", "N", "N", "N", "N", "N", "N", "N", "N", "N", "Ti", "Ti", "Ti", "Ti", "Ti", "Ti", "Ti", "Ti", "Ti", "Ti", "Ti", "Ti", "N", "N", "N", "N", "N", "N", "N", "N", "N", "N", "N", "N", "Ti", "Ti", "Ti", "Ti", "Ti", "Ti", "Ti", "Ti", "Ti", "Ti", "Ti", "Ti", "F", "F", "F", "F", "F", "F", "F", "F", "F", "F", "F", "F", "O", "O", "O", "O", "O", "O", "O", "O", "O", "O", "O", "O"], "positions": [[-1.725, 2.987, 2.95], [-1.725, 5.974, 2.95], [-4.312, 7.468, 2.95], [0.862, 1.494, 2.95], [0.862, 4.481, 2.95], [3.449, 0.0, 2.95], [3.449, 2.987, 2.95], [3.449, 5.974, 2.95], [0.862, 7.468, 2.95], [6.036, 1.494, 2.95], [6.036, 4.481, 2.95], [8.623, 0.0, 2.95], [0.0, 2.987, 4.17], [0.0, 5.974, 4.17], [-2.587, 7.468, 4.17], [2.587, 1.494, 4.17], [2.587, 4.481, 4.17], [5.174, 0.0, 4.17], [5.174, 2.987, 4.17], [5.174, 5.974, 4.17], [2.587, 7.468, 4.17], [7.761, 1.494, 4.17], [-2.587, 4.481, 4.17], [0.0, 0.0, 4.17], [-0.862, 1.494, 5.389], [-0.862, 4.481, 5.389], [-3.449, 5.974, 5.389], [1.725, 0.0, 5.389], [1.725, 2.987, 5.389], [-0.862, 7.468, 5.389], [4.312, 1.494, 5.389], [4.312, 4.481, 5.389], [1.725, 5.974, 5.389], [6.898, 0.0, 5.389], [6.898, 2.987, 5.389], [4.312, 7.468, 5.389], [0.86, 1.498, 6.635], [0.862, 4.483, 6.631], [-1.72, 5.979, 6.647], [3.456, 0.003, 6.643], [3.454, 2.992, 6.647], [0.86, 7.472, 6.635], [6.036, 1.496, 6.631], [6.034, 4.485, 6.635], [3.456, 5.977, 6.643], [8.628, 0.004, 6.647], [-1.718, 2.99, 6.643], [-4.312, 7.47, 6.631], [0.019, -0.002, 7.892], [0.017, 2.996, 7.892], [-2.602, 4.474, 7.887], [-2.604, 7.475, 7.89], [2.571, 1.487, 7.886], [0.019, 5.972, 7.891], [5.19, 0.009, 7.892], [5.193, 2.985, 7.892], [2.57, 4.488, 7.89], [2.571, 7.461, 7.887], [7.744, 1.501, 7.889], [5.19, 5.983, 7.892], [-3.457, 8.96, 9.072], [1.711, 2.989, 9.099], [-0.853, 4.479, 9.135], [-0.855, 7.472, 9.143], [4.321, 1.492, 9.135], [1.716, 5.973, 9.072], [1.711, 8.963, 9.099], [6.89, 2.986, 9.072], [4.318, 4.485, 9.143], [4.321, 7.466, 9.135], [-0.855, 1.498, 9.143], [6.885, 5.976, 9.099], [6.084, 7.489, 10.217], [0.919, 1.474, 10.218], [8.564, 3.0, 10.217], [-1.766, 5.964, 10.213], [-1.784, 8.974, 10.217], [0.91, 4.502, 10.217], [0.919, 7.448, 10.218], [6.084, 1.515, 10.217], [3.407, 2.977, 10.213], [3.39, 5.987, 10.217], [3.407, 8.951, 10.213], [6.092, 4.461, 10.218], [-2.563, 7.463, 11.5], [2.606, 1.501, 11.521], [-0.003, 2.99, 11.41], [-0.014, 5.979, 11.441], [5.17, 0.003, 11.41], [2.611, 4.475, 11.5], [2.606, 7.475, 11.521], [7.785, 1.488, 11.5], [5.16, 2.992, 11.441], [5.17, 5.977, 11.41], [-0.014, 0.005, 11.441], [-2.568, 4.488, 11.521], [6.898, 2.987, 2.0], [6.898, 0.0, 2.0], [4.312, 7.468, 2.0], [4.312, 4.481, 2.0], [4.312, 1.494, 2.0], [1.725, 5.974, 2.0], [1.725, 2.987, 2.0], [1.725, 0.0, 2.0], [-0.862, 7.468, 2.0], [-0.862, 4.481, 2.0], [-0.862, 1.494, 2.0], [-3.449, 5.974, 2.0]], "held_atoms": [0, 1, 2, 3, 4, 5, 6, 7, 8, 9, 10, 11, 12, 13, 14, 15, 16, 17, 18, 19, 20, 21, 22, 23, 24, 25, 26, 27, 28, 29, 30, 31, 32, 33, 34, 35, 96, 97, 98, 99, 100, 101, 102, 103, 104, 105, 106, 107], "kicked_atoms": [84], "direction_of_the_kick": [0, 0, 1], "moves_of_over_0.2_Å_by_the_end_of_the_trial_at_7.286_eV": {"Ti 72": [0.12, -0.01, 0.22], "Ti 75": [-0.04, 0.14, 0.19], "Ti 76": [-0.03, -0.14, 0.19], "F 84": [-0.03, 0.01, 3.29]}}, "run_times": ["r²SCAN relaxation in VASP (108 atoms): 3,373 s on 32 vCPUs (AMD EPYC).", "single point in VASP (r²SCAN), 7 runs (107 to 108 atoms): 724 to 3,554 s each on 32 vCPUs (AMD EPYC, Intel Xeon).", "single points of a free atom or molecule in VASP, in several spin states (r²SCAN) (1 atoms): 45 s on 16 vCPUs (AMD EPYC).", "a leg of a r²SCAN trajectory in VASP, 13 runs (108 atoms): 4,370 to 20,818 s each on 32 vCPUs (AMD EPYC, Intel Xeon).", "single points in VASP (r²SCAN, r²SCAN+rVV10, PBEsol, RPBE), 2 runs (107 to 108 atoms): 1,161 to 1,300 s each on 32 vCPUs (AMD EPYC).", "single points of a free atom or molecule in VASP, in several spin states (r²SCAN, r²SCAN+rVV10, PBEsol, RPBE) (1 atoms): 59 s on 16 vCPUs (AMD EPYC).", "r²SCAN single point in VASP, with Bader's charges by critic2 (108 atoms): 823 s on 32 vCPUs (AMD EPYC)."]}